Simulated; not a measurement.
{"formula": "K2ReBr4Cl2", "space_group": "C2/m", "property": "band gap", "method": {"name": "HSE06, without phonons or spin–orbit coupling", "program": "dft", "known_error": "In our one test on a magnet of a 4d or 5d metal HSE06's gap was about 2 eV wider than the measured one, and in 44 magnetic insulators of 3d metals it missed by 0.7 eV on average."}, "notes": ["Whether the gap is direct is judged in the zone of the magnetic cell, which is twice as large as the crystal's primitive cell and folds its bands.", "Excitations within a partly filled d shell can absorb light far below this gap.", "Spin–orbit coupling, which is left out, may change this gap.", "The remaining notes are on the crystal's structure and ground state.", "The magnetic orders were compared without spin–orbit coupling, which is strong on Re, and can change which is lowest.", "r²SCAN+rVV10 can choose the wrong magnetic order, or give one to a crystal that really has none."], "values": {"band_gap_eV": 2.68, "gap_type": "indirect", "least_direct_gap_eV": 2.81, "band_gap_with_spin_orbit_eV": null}, "structure": {"cell": {"a": 12.206, "b": 7.235, "c": 7.389, "beta": 127.74}, "sites": [["K", "4i", 0.2482, 0, 0.7704], ["Re", "2a", 0, 0, 0], ["Br", "8j", 0.0288, 0.2448, 0.2688], ["Cl", "4i", 0.241, 0, 0.1922]], "relaxed_in": "r²SCAN+rVV10", "starting_structure": "a calculated one from the Alexandria database"}, "ground_state": {"method": "r²SCAN+rVV10", "program": "dft", "energy_above_hull_meV_per_atom": 1, "band_gap_eV": 1.66, "band_gap_with_spin_orbit_eV": 1.5, "magnetic_order": "antiferromagnetic"}, "notes_on_the_results": {"notes": ["HSE06 with spin–orbit coupling isn't set up here for magnets. The change that the coupling makes in r²SCAN+rVV10 would leave a gap of 2.52 eV, but what it does to this partly filled shell there needn't hold in HSE06."]}, "run_times": {"this_property": ["HSE06 single point with band energies (18 atoms, 18 k-points, bands at 6 k-points, spin-polarised): 55 s on 32 vCPUs (Intel Xeon)."]}}